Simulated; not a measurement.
{"formula": "Ba3InSe4Br", "space_group": "I4/mcm", "property": "refractive index and optical absorption", "method": {"name": "r²SCAN+rVV10 by independent particles, moved to HSE06's gap, without excitons, local fields, phonons or spin–orbit coupling", "program": "dft", "known_error": "In our tests on 54 crystals with direct gaps over 1.2 eV, it missed the refractive index measured below the gap by 3% on average, while Abbe numbers were about a quarter too high, and absorption near the edge was often only half the measured."}, "notes": ["The onsets share the error of HSE06's gap. In our tests on 150 semiconductors to which it gave 1 to 4 eV, HSE06 missed the measured gap by 0.3 eV on average, and was up to about 1 eV too narrow in ionic ones.", "Coordinates of k are in the reciprocal axes of the conventional cell.", "The remaining notes are on the crystal's structure and ground state.", "The gap in r²SCAN+rVV10 is typically 20 to 30% too narrow, by our tests."], "caution": "Some of these results are doubtful; see the notes after them.", "values": {"refractive_index_at_long_wavelengths": 2.3, "electronic_permittivity": 5.3, "refractive_index_at_589_nm": 2.42, "refractive_index_at_589_nm_by_polarisation": {"across c": 2.4, "along c": 2.47}, "birefringence_at_long_wavelengths": 0.052, "birefringence_at_589_nm": 0.07, "abbe_number": 14, "onset_of_direct_absorption_at_1_per_μm_eV": 3.61, "onset_above_band_gap_eV": 0.46, "onset_of_direct_absorption_at_10_per_μm_eV": 3.86, "direct_absorption_at_589_nm_per_μm": 0, "efficiency_of_an_ideal_solar_cell_0.5_μm_thick_by_direct_absorption_percent": 0.8}, "structure": {"cell": {"a": 8.663, "c": 14.992}, "sites": [["Ba", "4a", 0, 0, 0.25], ["Ba", "8h", 0.1506, 0.6506, 0], ["In", "4b", 0, 0.5, 0.25], ["Se", "16l", 0.1614, 0.6614, 0.3578], ["Br", "4c", 0, 0, 0]], "relaxed_in": "r²SCAN+rVV10", "starting_structure": "a calculated one from the Open Quantum Materials Database"}, "ground_state": {"method": "r²SCAN+rVV10", "program": "dft", "energy_above_hull_meV_per_atom": 0, "magnetic_order": "none"}, "notes_on_the_results": {"notes": ["Every transition is moved up by 0.49 eV, which makes the least direct gap 3.29 eV, as in HSE06. The band gap in HSE06 is 3.15 eV, and without phonons nothing is absorbed between the two.", "The transition across r²SCAN+rVV10's least direct gap, at the zone-boundary point k = (0, 0, 1), is forbidden or nearly so: its Kane energy 2|p|²/m is under 0.01 eV. The first transition at that point whose mean Kane energy is 1 eV or more lies 0.92 eV higher.", "Direct absorption that is under 1 per μm, but can still matter in a thick piece, begins at the least direct gap of 3.29 eV.", "Some polarisation reaches 1 per μm at 3.56 eV, and at 3.71 eV all of them do, a spread of 0.14 eV. By axis, it is first reached at 3.71 eV across c and 3.56 eV along c.", "Up to 10 eV, the mean ε₂, smoothed by 0.1 eV, has a peak of 11 at 6.0 eV.", "Sunlight (AM1.5G) offers 1.2 mA/cm² above the band gap of 3.15 eV, of which a film 500 nm thick on a mirror, with no reflection at its front, absorbs 0.3 by direct transitions. With only the radiative loss of a perfect absorber with that gap, a film's efficiency would be 0.8%.", "Spin–orbit coupling, which is left out, narrows the band gap by 0.09 eV, and may move the onsets by as much."]}, "run_times": {"this_property": ["HSE06 single point with band energies (18 atoms, 16 k-points, bands at 3 k-points): 43 s on 16 vCPUs (AMD EPYC).", "r²SCAN+rVV10 single point with independent-particle optics, 2 runs (18 atoms, 32 k-points): 69 s (1 k-point for the optics, 71 empty bands) and 23 min (128 empty bands, k·p interpolation between the k-points) on 4 vCPUs (AMD EPYC).", "Together these used 1.8 vCPU-hours."]}}